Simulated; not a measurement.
{"formula": "EuBe13", "space_group": "Fm-3c", "property": "Mössbauer parameters", "of": {"nucleus": "151Eu"}, "method": {"name": "r²SCAN", "program": "dft", "known_error": "In our tests its isomer shifts missed 26 measured ones by 1.3 mm/s on average, of a range of 14."}, "notes": ["The parameters are for atoms at rest. Velocities are for the γ ray of 21.54 keV.", "The isomer shift is against EuF₃, from the density at the nucleus by a straight line that is fitted to the measured shifts of 26 sites. It spreads the shifts of Eu(II) about half as widely again as they are measured. For Eu(III) it has held only in oxides and a fluoride. Beside Cl and Br, r²SCAN left that ion partly divalent, and its shift 4 mm/s too low.", "In a metal, Eu that is really trivalent or of intermediate valence can come out too nearly divalent, with a shift that is several mm/s too low.", "The remaining notes are on the crystal's structure and ground state.", "r²SCAN puts Eu's filled 4f levels too high, which narrows the gap of a compound of divalent Eu or closes it, and its volume can be 5% too small. It also binds trivalent Eu too weakly, by about 0.6 eV for each Eu atom beyond its usual error, in our test against measurement.", "r²SCAN can choose the wrong magnetic order in a metal."], "values": {"sites": {"Eu": {"isomer_shift_mm_per_s": -4.9, "quadrupole_coupling_mm_per_s": 0}}}, "structure": {"cell": {"a": 10.291}, "sites": [["Eu", "8a", 0.25, 0.25, 0.25], ["Be", "8b", 0, 0, 0], ["Be", "96i", 0, 0.1125, 0.1761]], "relaxed_in": "r²SCAN", "starting_structure": "a calculated one from the Materials Project"}, "ground_state": {"method": "r²SCAN", "program": "dft", "energy_above_hull_meV_per_atom": 0, "magnetic_order": "ferromagnetic"}, "notes_on_the_results": {"notes": ["No hyperfine field is given, since in our tests at Eu and Gd its contact part was 3 to 8 times the whole measured field."]}, "run_times": {"this_property": ["r²SCAN single point with electric field gradients, 2 runs (28 atoms, spin-polarised): 13 s (6×6×6 k-mesh) and 16 s (7×7×7 k-mesh) on 16 vCPUs (AMD EPYC)."]}}